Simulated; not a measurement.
{"formula": "PrIrIn5", "space_group": "P4/mmm", "property": "surface energy and work function", "of": {"face": "(1 0 0)", "termination": "half a plane of In, with PrIrIn2 at 2.34 Å beneath it as cut"}, "method": {"name": "r²SCAN on a slab", "program": "our DFT code", "known_error": "In our r²SCAN tests, work functions were 0.2 eV too low on average and up to 0.7 (37 faces of 16 crystals), and five elements' mean surface energies within 21% of measurement; compounds' are untested."}, "notes": ["The surface stress is rough: in our test on one face of a metal, it went from 0.8 to 1.9 N/m with the mesh and the thickness.", "The cut leaves half of one plane on each side, and a face that ends in a whole plane can have very different values.", "The cut breaks 19.7 In–In (2.94 to 3.31 Å), 11.3 Pr–In (3.30 to 3.31 Å) and 5.6 Ir–In (2.77 Å) bonds per nm², for the two new faces together.", "The slab is bare and stoichiometric. A learned potential (PET-OMat) chose its cut and starting positions, from which r²SCAN relaxed it. A reconstruction may have been missed, and no other thickness was tried.", "The values leave out spin–orbit coupling.", "The remaining notes are on the crystal's structure and ground state.", "Pr is calculated as trivalent, with its 4f electrons held in the core, so their moment and levels are left out. Its PAW file is pslibrary's, regenerated with an added f projector that was set by agreement with VASP.", "The ground state's values with spin–orbit coupling are our DFT code's without it, plus the changes that VASP finds in r²SCAN, since our DFT code can't add it with our PAW files that hold 4f electrons in the core."], "structure": {"cell": {"a": 4.684, "c": 7.581}, "sites": [["Pr", "1a", 0, 0, 0], ["Ir", "1b", 0, 0, 0.5], ["In", "1c", 0.5, 0.5, 0], ["In", "4i", 0, 0.5, 0.3058]], "relaxed_in": "r²SCAN", "starting_structure": "a calculated one from the Materials Project", "slab": {"atoms": 42, "thickness_A": 14.1, "surface_cell": {"a": 4.68, "b": 15.16, "gamma": 90.0}}}, "values": {"surface_energy_J_per_m2": 1.01, "work_function_eV": 4.11, "tensile_surface_stress_averaged_over_directions_N_per_m": 1.6, "outer_atoms_move_out_from_slab_middle_A": {"In": -0.02}}, "ground_state": {"method": "r²SCAN", "program": "our DFT code", "energy_above_hull_meV_per_atom": 0, "magnetic_order_without_4f_moments": "none"}, "notes_on_the_results": {"notes": ["Another cut of this face gives 0.98 J/m², as the mean of its two sides."]}, "run_times": {"this_property": ["The learned potential PET-OMat, first guess at the structure, which DFT may not use (7 atoms): 9 s on 4 vCPUs (AMD EPYC).", "The learned potential PET-OMat, screening and relaxations of candidate slabs, 3 runs (at most 112 atoms): from 39 s (1 face) to 3.1 min (13 faces) on 16 vCPUs (Intel Xeon), summing to 4.5 min.", "Our DFT code, r²SCAN relaxation in a fixed cell, 4 runs (cell with vacuum): from 34 s (42 atoms, 24 k-points, 5 steps) to 80 s (35 atoms, 24 k-points, 5 steps) on 16 vCPUs, summing to 3.5 min.", "Our DFT code, r²SCAN single point, 4 runs: from 12 s (14 atoms, 672 k-points) to 2.7 min (42 atoms, 48 k-points, cell with vacuum) on 16 vCPUs, summing to 5.0 min.", "Our DFT code, r²SCAN single point, 4 runs: from 35 s (7 atoms, 1,296 k-points) to 2.7 min (7 atoms, 1,404 k-points) on 4 vCPUs (Intel Xeon), summing to 5.8 min.", "Together these used 3.9 vCPU-hours.", "These runs were for 4 cuts of its faces together."]}}